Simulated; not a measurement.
{"formula": "YCo2Ni", "space_group": "R-3m", "property": "electric field gradients and quadrupole couplings", "method": {"name": "r²SCAN", "program": "our DFT code", "known_error": "In our tests on 74 crystals, none a known magnet or with a U, 83 quadrupole couplings lay typically 10% from the measured ones, but small ones can be far off, and in four salts with nearly degenerate d orbitals Fe's Mössbauer splittings were mostly 1.6 to 3 times too large."}, "notes": ["The gradients are for atoms at rest. Vzz is the tensor's principal value of largest size. A coupling is the size of eQVzz/h, for the isotope's tabulated quadrupole moment Q (Stone, IAEA, INDC(NDS)-0833, 2021). A site's number counts its element's sites in the structure's order.", "The gradients are those of the magnetic state, whose order, uneven filling of the orbitals or slight distortion can give a site a gradient or an asymmetry that the structure's symmetry forbids. Where it makes a site's atoms differ, the largest is given. An NQR line leaves out the hyperfine field of that order, which would split it.", "The remaining notes are on the crystal's structure and ground state.", "r²SCAN puts the magnetic metals Cr, Fe and Co too low in energy beside many of their compounds, so one that has been made can seem unstable, most of all where that element is among its competing phases.", "r²SCAN can give a metal moments that are too large, or that the real one lacks, and can choose the wrong order."], "caution": "Some of these results are doubtful; see the notes after them.", "structure": {"cell": {"a": 4.881, "c": 25.151}, "sites": [["Y", "3a", 0, 0, 0], ["Y", "6c", 0, 0, 0.1393], ["Co", "18h", 0.1667, 0.8333, 0.2531], ["Ni", "3b", 0, 0, 0.5], ["Ni", "6c", 0, 0, 0.3332]], "relaxed_in": "r²SCAN", "starting_structure": "a calculated one from the Open Quantum Materials Database"}, "values": {"sites": {"Y1": {"Vzz_1e21_V_per_m2": 5.61, "asymmetry": 0.0}, "Y2": {"Vzz_1e21_V_per_m2": -1.61, "asymmetry": 0.0}, "Co": {"Vzz_1e21_V_per_m2": 2.76, "asymmetry": 0.53, "Vzz_axis": "at right angles to c", "isotope": "59Co", "quadrupole_coupling_size_MHz": 28.1, "highest_NQR_line_MHz": 5.84}, "Ni1": {"Vzz_1e21_V_per_m2": -3.17, "asymmetry": 0.0, "isotope": "61Ni", "quadrupole_coupling_size_MHz": 12.4, "highest_NQR_line_MHz": 6.2}, "Ni2": {"Vzz_1e21_V_per_m2": 0.2, "asymmetry": 0.0, "isotope": "61Ni", "quadrupole_coupling_size_MHz": 0.777, "highest_NQR_line_MHz": 0.389}}}, "ground_state": {"method": "r²SCAN", "program": "our DFT code", "energy_above_hull_meV_per_atom": 32, "magnetic_order": "antiferromagnetic"}, "notes_on_the_results": {"notes": ["By Löwdin's projections, Co's d orbitals hold 7.79 electrons, and dxy + dx²−y² − (dxz + dyz)/2 − dz² is −0.07, with z along the axis of Vzz. These counts move charge from anions to cations, so they compare only between sites with like neighbours, and to about 0.03 electron. A positive imbalance makes Vzz more positive, but uneven p orbitals, which aren't counted, often outweigh it.", "The gradient at Ni1 and Ni2 is less sure than the known error says. In our repeats of gradients over 0.3 × 10²¹ V/m² that passed our other checks, our DFT code's and VASP's sizes differed by over a quarter at 17 of 48 sites of Ni and 12 of 44 of Ir, against 4% of all others.", "At Y1, Y2, Ni1 and Ni2, a coarser mesh of k-points may change the gradient by up to a quarter, or by 0.04 × 10²¹ V/m² where it is small."]}, "run_times": {"this_property": ["Our DFT code, r²SCAN single point with electric field gradients, 2 runs (12 atoms, spin-polarised): 59 s (500 k-points) and 2.1 min (1,323 k-points) on 16 vCPUs (AMD EPYC).", "Our DFT code, r²SCAN single point (12 atoms, 500 k-points, spin-polarised): 74 s on 16 vCPUs (AMD EPYC).", "Together these used 69 vCPU-minutes."]}}